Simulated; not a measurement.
{"title": "Infrared bands before and after a step. PH₃(g) → PH₂* + H*, at the two atoms of one dimer (bare Si and bare Si) on Si₀.₂₅Ge₀.₇₅(001)-2×1", "sort": "dissociative adsorption", "process": "epitaxy on Si₀.₂₅Ge₀.₇₅ from the vapour, or its doping, pretreatment or contamination", "equation": "PH₃(g) → PH₂* + H*", "surface": "Si₀.₂₅Ge₀.₇₅(001)-2×1: rows of dimers, eight to a cell. It is clean. The site is the two atoms of one dimer (Si and Si), which are bare. In the equation, * marks a group on the surface.", "molecules": ["phosphine"], "series": [{"series": "dissociative adsorption, as the crystal changes (reaction: PH₃(g) → PH₂* + H*; face: (001)-2×1; cover of the other sites: none; site: the two atoms of one dimer)", "what_changes": "the crystal", "here": "Si₀.₂₅Ge₀.₇₅, at the two atoms of one dimer (bare Si and bare Si)"}, {"series": "dissociative adsorption, as the reaction changes (crystal: Si₀.₂₅Ge₀.₇₅; face: (001)-2×1; cover of the other sites: none; at the two atoms of one dimer (bare Si and bare Si))", "what_changes": "the reaction", "here": "PH₃(g) → PH₂* + H*"}, {"series": "dissociative adsorption, as the strain changes (reaction: PH₃(g) → PH₂* + H*; crystal: Si₀.₂₅Ge₀.₇₅; face: (001)-2×1; cover of the other sites: none; at the two atoms of one dimer (bare Si and bare Si))", "what_changes": "the strain", "here": "none"}], "method": {"structures": "The slab has 7 atomic layers, and was built at the weighted mean of the r²SCAN+rVV10 lattice constants of Si and Ge. Its atoms are in one fixed random arrangement, apart from the site's, and other arrangements would give other values. Its lowest two layers are held, as is the underside's ending of H. The top's reconstruction and cover were chosen, and weren't tested against others. A learned potential (or in a few steps a rule) proposed the step's product, and r²SCAN+rVV10 in our DFT code relaxed it and the surface before the step. Lower forms may exist. The periodic cell is 15.84 by 15.84 Å at 90°, with about 10 Å of vacuum along z. For this record each method relaxed all but the 64 held atoms again, in that same cell, by our quasi-Newton optimiser on VASP's forces, to 0.015 eV/Å unless a doubt says otherwise.", "dft": "Plane-wave PAW DFT in VASP 6.6.1, with a cutoff of 520 eV, the single k-point (0.25, 0.25), Gaussian smearing of 0.02 eV, a dipole correction, and no spin unless a note says so. The slab's Ge has no semicore shells, but for some or all of the atoms that move. A value is r²SCAN+rVV10's unless it names another method.", "vibrations": "Each method's force constants are from central differences of its forces, at ±0.03 Å, or ±0.015 Å for an H on C, N, O, F or another H. Only the atoms whose positions are listed move: the added and the reacting groups, some other groups whose bond to H the step stretches, shortens or turns, and some of the atoms that hold them. The others are held in place, and atoms that a translation of the slab relates share their constants.", "bands": "A band gathers nearby modes with one assignment, and gives their summed intensity and their mean wavenumber, weighted by the intensities of r²SCAN+rVV10's modes. Another method's modes, and those with every moving H replaced by D, are matched by overlap, and left out where that is poor. Modes under 300 cm⁻¹ aren't given, nor the slab's own, nor most that are dark because like groups move out of phase. A band's coupling is the kinetic energy that the held neighbours would have as free masses, as a share of its own. It's stated from 4%, where the band is less sure, and the band is left out from 8%, or from 30% for a ligand's own motion. Some that are given still lie among the slab's own phonons, and would mix with them.", "assignments": "Our code makes the assignments, by each bond's share of the potential energy and the bends' kinetic energies. Shares are rough for bends, and for bonds in a ring or a bridge, so a name with a share under half is unsure too. “On” lists a group's bonded neighbours, and a dash says nothing of a bond's order. Symmetric and antisymmetric compare a bridge's bonds to like atoms, and otherwise the like bonds of the atom that is named first. A force constant is the Cartesian one between the bond's two atoms, along the bond, and not a valence one.", "intensities": "An intensity is the usual double-harmonic one, per mole of cells, for only the named directions of the field. The normal one is from the slope of the whole cell's dipole, so it includes the slab's screening, and is that for a field in the vacuum. That slope is found from the forces in fields of ±0.1 V/Å. The in-plane one sums both directions, from PBEsol's Born charges by perturbation theory, with no dipole correction. These are rough on so few k-points, and what their sum misses zero by is taken off the slab's own heavy atoms. ", "anharmonicity": "“With anharmonicity” is an estimate for stretches of H, which takes each bond as a Morse oscillator whose exponent is from DFT's forces at ±0.06 Å, with one exponent for all of a carbon's H. It's rough for hydrogen-bonded groups."}, "known_errors": ["Against 31 measured bands of groups on semiconductors, r²SCAN+rVV10's wavenumbers (with anharmonicity for stretches of H, and otherwise harmonic) are a median 0.6% off, or 12 cm⁻¹, with 12 too high. 30 are within 6%, and the worst is 7% off. Of 23 differences of 20 cm⁻¹ or more between like bands, 23 have the right sign, and their median error is 30%. That passed our marks, which were a median of 2.5%, nine in ten within 6%, four signs in five, and differences to 50%.", "Intensities weren't checked on surfaces. In 21 measured bands of 8 small gases, r²SCAN+rVV10's are a median 18% off, and lie between 0.7 and 1.6 times the measured ones, which are themselves unsure by 10 to 20%.", "On 10 structures, letting one more shell of atoms move moved the bands above 1200 cm⁻¹ by a median of under 0.1% (at most 0.9%), and moved or split the lower ones by a median 0.7% (at most 7.4%). The former's intensities of over 10 km/mol changed by a median of under 1% (at most 87%).", "On 10 structures, a cutoff of 800 eV with finer grids (or on a metal a finer k-mesh and semicore shells) moved the bands above 1200 cm⁻¹ by a median 0.4% (at most 0.9%), and moved or split the lower ones by a median 0.2% (at most 2.1%). The former's intensities of over 10 km/mol changed by a median 3% (at most 25%).", "Wavenumbers are unscaled, and are for this one structure at rest, with its periodic images moving in phase. Overtones, Fermi resonances, line widths, temperature, other conformers and sites, and coupling to groups that are held are all left out."], "after_the_step": {"moving_atoms": "Si₂PH₃", "modes_given": "9 of 18", "bands": [{"assignment": "antisymmetric P–H stretch of PH₂ on Si", "at": "P145", "modes": 1, "harmonic_per_cm": {"r²SCAN+rVV10": 2360, "rev-vdW-DF2": 2269, "PBEsol": 2283}, "with_anharmonicity_per_cm": 2267, "harmonic_with_D_per_cm": 1696, "normal_intensity_km_per_mol": {"r²SCAN+rVV10": 2.5, "rev-vdW-DF2": 2.9, "PBEsol": 1.0}, "in_plane_intensity_km_per_mol": {"PBEsol": 2.0}, "bond_Å": {"r²SCAN+rVV10": 1.424, "rev-vdW-DF2": 1.437, "PBEsol": 1.439}, "force_constant_eV_per_Å2": 19.5}, {"assignment": "symmetric P–H stretch of PH₂ on Si", "at": "P145", "modes": 1, "harmonic_per_cm": {"r²SCAN+rVV10": 2348, "rev-vdW-DF2": 2255, "PBEsol": 2270}, "with_anharmonicity_per_cm": 2255, "harmonic_with_D_per_cm": 1684, "normal_intensity_km_per_mol": {"r²SCAN+rVV10": 0.7, "rev-vdW-DF2": 0.5, "PBEsol": 1.9}, "in_plane_intensity_km_per_mol": {"PBEsol": 6.4}, "bond_Å": {"r²SCAN+rVV10": 1.424, "rev-vdW-DF2": 1.438, "PBEsol": 1.439}, "force_constant_eV_per_Å2": 19.4}, {"assignment": "Si–H stretch of SiH on two Ge and Si", "at": "Si12", "modes": 1, "harmonic_per_cm": {"r²SCAN+rVV10": 2161, "rev-vdW-DF2": 2078, "PBEsol": 2092}, "with_anharmonicity_per_cm": 2081, "harmonic_with_D_per_cm": 1555, "normal_intensity_km_per_mol": {"r²SCAN+rVV10": 13, "rev-vdW-DF2": 13, "PBEsol": 10}, "in_plane_intensity_km_per_mol": {"PBEsol": 14}, "bond_Å": {"r²SCAN+rVV10": 1.491, "rev-vdW-DF2": 1.505, "PBEsol": 1.507}, "force_constant_eV_per_Å2": 16.3}, {"assignment": "scissor of PH₂ on Si", "at": "P145", "modes": 1, "harmonic_per_cm": {"r²SCAN+rVV10": 1072, "rev-vdW-DF2": 1044, "PBEsol": 1025}, "harmonic_with_D_per_cm": 770, "normal_intensity_km_per_mol": {"r²SCAN+rVV10": 2.9, "rev-vdW-DF2": 2.2, "PBEsol": 2.2}, "in_plane_intensity_km_per_mol": {"PBEsol": 26}}, {"assignment": "rock of PH₂ on Si", "at": "P145", "modes": 1, "harmonic_per_cm": {"r²SCAN+rVV10": 690, "rev-vdW-DF2": 665, "PBEsol": 657}, "harmonic_with_D_per_cm": 509, "normal_intensity_km_per_mol": {"r²SCAN+rVV10": 1.6, "rev-vdW-DF2": 1.6, "PBEsol": 1.7}, "in_plane_intensity_km_per_mol": {"PBEsol": 82}}, {"assignment": "wag of PH₂ on Si", "at": "P145", "modes": 1, "harmonic_per_cm": {"r²SCAN+rVV10": 635, "rev-vdW-DF2": 620, "PBEsol": 604}, "normal_intensity_km_per_mol": {"r²SCAN+rVV10": 1.3, "rev-vdW-DF2": 1.6, "PBEsol": 1.3}, "in_plane_intensity_km_per_mol": {"PBEsol": 110}}, {"assignment": "bend of SiH on two Ge and Si", "at": "Si12", "modes": 2, "harmonic_per_cm": {"r²SCAN+rVV10": 610, "rev-vdW-DF2": 578, "PBEsol": 576}, "range_per_cm": [608, 614], "harmonic_with_D_per_cm": 454, "normal_intensity_km_per_mol": {"r²SCAN+rVV10": 0.2, "rev-vdW-DF2": 0.2, "PBEsol": 0.2}, "in_plane_intensity_km_per_mol": {"PBEsol": 880}}, {"assignment": "Si–P stretch of PH₂ on Si", "at": "P145", "mixed_with": "motion of the slab's own bonds (18%)", "modes": 1, "harmonic_per_cm": {"r²SCAN+rVV10": 463, "rev-vdW-DF2": 441, "PBEsol": 450}, "normal_intensity_km_per_mol": {"r²SCAN+rVV10": 2.9, "rev-vdW-DF2": 2.3, "PBEsol": 2.7}, "in_plane_intensity_km_per_mol": {"PBEsol": 5.9}, "bond_Å": {"r²SCAN+rVV10": 2.267, "rev-vdW-DF2": 2.287, "PBEsol": 2.272}, "force_constant_eV_per_Å2": 9.3}], "agreement": "rev-vdW-DF2's wavenumbers lie a mean 3.8% below r²SCAN+rVV10's, and it agrees on the order of 7 of 7 pairs of bands 20 to 200 cm⁻¹ apart. PBEsol's wavenumbers lie a mean 4.0% below r²SCAN+rVV10's, and it agrees on the order of 7 of 7 pairs of bands 20 to 200 cm⁻¹ apart.", "positions_Å": "Si11 8.65 7.97 14.02; Si12 11.05 7.95 14.02; P145 7.97 7.87 16.18; H146 11.61 7.99 15.41; H147 8.16 9.26 16.42; H148 6.60 8.02 15.86"}, "difference_spectrum": {"about": "r²SCAN+rVV10's harmonic spectrum of the moving groups alone, after the step less before, for a field along the normal, with Gaussian lines 20 cm⁻¹ wide at half height. These are its largest peaks above 950 cm⁻¹ that come from the bands given, each as the km/mol of one line of the same height. A band that only shifts makes a loss beside a gain, though one of the two can be too low or too weak to be listed. Gases aren't included. Nor are any groups that were held, whose intensities can change by as much or more, as an adsorbate screens or turns them.", "peaks": [{"per_cm": 2358, "gain": 2.9, "mostly": "antisymmetric P–H stretch of PH₂ on Si"}, {"per_cm": 2161, "gain": 13, "mostly": "Si–H stretch of SiH on two Ge and Si"}, {"per_cm": 1072, "gain": 2.9, "mostly": "scissor of PH₂ on Si"}]}, "notes": ["No bands were calculated before the step, where the reacting site has only bare atoms."], "run_times": ["r²SCAN+rVV10 relaxation in VASP, after a rough warm-up in PBEsol (148 atoms): 1,402 s on 32 vCPUs (AMD EPYC).", "r²SCAN+rVV10 force constants and dipole derivatives by finite differences in VASP, after a rough warm-up in PBEsol, 2 runs (148 atoms): 6,527 to 7,825 s each on 32 vCPUs (AMD EPYC).", "r²SCAN+rVV10 forces in two fields along the normal in VASP, after a rough warm-up in PBEsol (148 atoms): 1,646 s on 32 vCPUs (AMD EPYC).", "rev-vdW-DF2 relaxation in VASP, after a rough warm-up in PBEsol (148 atoms): 3,325 s on 16 vCPUs (AMD EPYC).", "rev-vdW-DF2 force constants and dipole derivatives by finite differences in VASP, after a rough warm-up in PBEsol (148 atoms): 10,427 s on 16 vCPUs (AMD EPYC).", "rev-vdW-DF2 forces in two fields along the normal in VASP, after a rough warm-up in PBEsol (148 atoms): 1,309 s on 16 vCPUs (Intel Xeon).", "PBEsol relaxation in VASP, after a rough warm-up in PBEsol (148 atoms): 996 s on 16 vCPUs (AMD EPYC).", "PBEsol force constants and dipole derivatives by finite differences in VASP, after a rough warm-up in PBEsol (148 atoms): 7,100 s on 16 vCPUs (AMD EPYC).", "PBEsol Born charges by perturbation theory in VASP, after a rough warm-up in PBEsol (148 atoms): 4,730 s on 16 vCPUs (AMD EPYC).", "PBEsol forces in two fields along the normal in VASP, after a rough warm-up in PBEsol (148 atoms): 697 s on 16 vCPUs (AMD EPYC)."]}